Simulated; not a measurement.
{"formula": "Sr2CaP2", "space_group": "Ibam", "property": "point defect", "of": {"defect": "P vacancy"}, "method": {"name": "HSE06 supercell at one k-point, with the atoms held where r²SCAN+rVV10 left them after a search in PBEsol, and corrected for its size", "program": "VASP 6.6.1, with our DFT code for the band gap and the permittivities, and pydefect 0.10.1 for the correction", "known_error": "Seven anion vacancies' levels were 0.5 eV from measured ones on average."}, "notes": ["Charges from +3 to −1 were calculated, in a supercell of 50 atoms whose images lie 11.9 Å apart. There, at one mean-value k-point, away from Γ, VASP relaxed eleven defect structures with PBEsol, and then, with r²SCAN+rVV10, the best at each charge that the defect held. A relaxation stops, often at its first step in the second functional, once it is predicted to gain under 4 meV more in the first or 8 meV in the second, and that gain is counted. One that runs out of steps may have up to 50 meV left. The size correction (after Kumagai and Oba) uses a static permittivity of 11 to 43 by axis.", "The remaining notes are on the crystal's structure and ground state.", "The gap in r²SCAN+rVV10 is typically 20 to 30% too narrow, by our tests."], "structure": {"cell": {"a": 7.665, "b": 11.888, "c": 6.544}, "sites": [["Sr", "8j", 0.1401, 0.3535, 0], ["Ca", "4a", 0, 0, 0.25], ["P", "8j", 0.2471, 0.1105, 0]], "relaxed_in": "r²SCAN+rVV10", "starting_structure": "a calculated one from the Alexandria database"}, "values": {"host_band_gap_eV": 1.96, "stable_charges": [2, 1, 0], "transition_levels": [{"charges": "+2/+1", "above_valence_band_eV": 0.7, "below_conduction_band_eV": 1.26}, {"charges": "+1/0", "above_valence_band_eV": 1.64, "below_conduction_band_eV": 0.32}]}, "ground_state": {"method": "r²SCAN+rVV10", "program": "our DFT code", "energy_above_hull_meV_per_atom": 49, "magnetic_order": "none"}, "notes_on_the_results": {"notes": ["VASP then ran HSE06 on five of the defect's structures and on the perfect cell, with the atoms held. Those are the states that were stable in r²SCAN or might become so, and the hybrid hasn't tested any other charge. The valence-band top is the perfect cell's highest level, moved by r²SCAN's step from its k-point to the true top, and the gap of 2.0 eV is HSE06's by our DFT code.", "As the Fermi level rises through the gap, the defect's charge goes from +2 to +1, then 0. (+2/+1) lies 0.70 eV above the valence-band top and 1.26 eV below the conduction-band bottom. (+1/0) lies 1.64 eV above the valence-band top and 0.32 eV below the conduction-band bottom. No negative state was found to be stable in the gap (though the crossing (0/−1) lies only 0.24 eV inside the conduction band).", "Counting from the valence-band top, the study from r²SCAN+rVV10's energies, in the same gap, has (+2/+1) at 0.75 eV; (+1/0) at 1.56 eV.", "At a charge of +2, with one unpaired electron and 43% of the atoms' spin on two Ca and one Sr, its 2 nearest Ca (at first 2.83 Å away) move by under 0.05 Å on average, and its 5 nearest Sr (at first 3.00 to 3.41 Å away) move by 0.1 to 0.4 Å outwards. At a charge of +1, its 2 nearest Ca (at first 2.83 Å away) move about 0.05 Å inwards, and its 5 nearest Sr (at first 3.00 to 3.41 Å away) move by up to 0.3 Å outwards and 0.1 Å inwards. At a charge of 0, with one unpaired electron and 67% of the atoms' spin on two Ca and two Sr, its 2 nearest Ca (at first 2.83 Å away) move about 0.1 Å inwards, and its 5 nearest Sr (at first 3.00 to 3.41 Å away) move by up to 0.2 Å outwards and 0.1 Å inwards."]}, "run_times": {"this_property": ["Our DFT code, r²SCAN single point, 2 runs (10 atoms): 6 s (32 k-points) and 10 s (144 k-points) on 4 vCPUs (AMD EPYC).", "Our DFT code, r²SCAN single point with band energies, 3 runs (10 atoms): from 7 s (32 k-points, bands at 4 k-points) to 14 s (32 k-points, bands at 63 k-points) on 4 vCPUs, summing to 33 s.", "Our DFT code, HSE06 single point with band energies (10 atoms, 32 k-points, bands at 1 k-point): 48 s on 16 vCPUs (Intel Xeon).", "Our DFT code, r²SCAN DFPT Γ-point phonons, permittivity and Born charges with their ground state (10 atoms, 48 k-points, further k-points of its own for the field's response): 56 s on 16 vCPUs (AMD EPYC).", "Our DFT code, r²SCAN DFPT Γ-point phonons with their ground state (10 atoms, 240 k-points): 97 s on 16 vCPUs (Intel Xeon).", "pydefect, finite-size charge corrections, 16 runs: 2 to 3 s each on 4 vCPUs, summing to 39 s.", "Its runs, timed or not, include those on the perfect crystal, and the semilocal search for the defect's structures."]}}